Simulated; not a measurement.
{"formula": "Ag2In2SiS6", "space_group": "Cc", "property": "infrared spectrum", "method": {"name": "r²SCAN, from the harmonic vibrations at Γ and the Born charges", "program": "dft", "known_error": "In our tests of r²SCAN on 200 measured infrared and Raman lines of 41 crystals, half of the frequencies were within 1.6% and nine in ten within 7%, soft ones worst, but no intensity was compared with a measurement."}, "notes": ["By symmetry, the optical modes are 31A′ + 32A″, seen in both Raman and infrared spectra.", "Only a few kinds of bond are examined in naming a mode's motion, so it may also stretch others.", "The lines are at their harmonic, transverse frequencies. Stability away from Γ wasn't calculated. Intensities are areas, averaged over directions and for a mole of the formula as it's written. A relative one has the largest as 100. Brackets give the direction of the field that is absorbed. Only the main shares of the kinetic energy are given.", "The remaining notes are on the crystal's structure and ground state.", "r²SCAN puts Cu's and Ag's filled d levels too high, so such a compound's gap is typically 0.6 to 1.1 eV too narrow, and can close."], "values": {"infrared_active_lines": 63, "strongest_line_cm-1": 524, "its_intensity_km_per_mol": 524, "total_intensity_km_per_mol": 3265, "highest_polar_longitudinal_frequency_cm-1": 562, "lines": [{"frequency_cm-1": 33, "symmetry": "A″ (∥ b)", "relative_intensity": 0, "raman_active": true, "kinetic_energy": "Ag 83%"}, {"frequency_cm-1": 34, "symmetry": "A′ (⊥ b)", "relative_intensity": 0, "raman_active": true, "kinetic_energy": "Ag 88%"}, {"frequency_cm-1": 37, "symmetry": "A″ (∥ b)", "relative_intensity": 0, "raman_active": true, "kinetic_energy": "Ag 76%"}, {"frequency_cm-1": 41, "symmetry": "A′ (⊥ b)", "relative_intensity": 0, "raman_active": true, "kinetic_energy": "Ag 79%"}, {"frequency_cm-1": 47, "symmetry": "A′ (⊥ b)", "relative_intensity": 0, "raman_active": true, "kinetic_energy": "Ag 56%, In 30%"}, {"frequency_cm-1": 49, "symmetry": "A″ (∥ b)", "relative_intensity": 0, "raman_active": true, "kinetic_energy": "Ag 78%"}, {"frequency_cm-1": 51, "symmetry": "A″ (∥ b)", "relative_intensity": 0, "raman_active": true, "kinetic_energy": "Ag 78%"}, {"frequency_cm-1": 52, "symmetry": "A′ (⊥ b)", "relative_intensity": 0, "raman_active": true, "kinetic_energy": "Ag 45%, In 37%, S 17%"}, {"frequency_cm-1": 54, "symmetry": "A″ (∥ b)", "relative_intensity": 0, "raman_active": true, "kinetic_energy": "Ag 66%, In 22%"}, {"frequency_cm-1": 58, "symmetry": "A″ (∥ b)", "relative_intensity": 0, "raman_active": true, "kinetic_energy": "In 58%, Ag 22%, S 19%"}, {"frequency_cm-1": 59, "symmetry": "A′ (⊥ b)", "relative_intensity": 0, "raman_active": true, "kinetic_energy": "Ag 51%, In 33%"}, {"frequency_cm-1": 60, "symmetry": "A′ (⊥ b)", "relative_intensity": 0, "raman_active": true, "kinetic_energy": "In 44%, Ag 42%"}, {"frequency_cm-1": 65, "symmetry": "A″ (∥ b)", "relative_intensity": 0, "raman_active": true, "kinetic_energy": "In 56%, S 25%"}, {"frequency_cm-1": 69, "symmetry": "A′ (⊥ b)", "relative_intensity": 3, "raman_active": true, "kinetic_energy": "Ag 40%, In 35%, S 25%"}, {"frequency_cm-1": 73, "symmetry": "A″ (∥ b)", "relative_intensity": 1, "raman_active": true, "kinetic_energy": "In 62%, Ag 19%, S 18%"}, {"frequency_cm-1": 80, "symmetry": "A′ (⊥ b)", "relative_intensity": 0, "raman_active": true, "kinetic_energy": "In 48%, Ag 35%"}, {"frequency_cm-1": 81, "symmetry": "A″ (∥ b)", "relative_intensity": 1, "raman_active": true, "kinetic_energy": "In 45%, Ag 33%, S 19%"}, {"frequency_cm-1": 86, "symmetry": "A′ (⊥ b)", "relative_intensity": 0, "raman_active": true, "kinetic_energy": "In 57%, S 27%"}, {"frequency_cm-1": 98, "symmetry": "A″ (∥ b)", "relative_intensity": 0, "raman_active": true, "kinetic_energy": "In 38%, S 36%, Ag 19%"}, {"frequency_cm-1": 105, "symmetry": "A′ (⊥ b)", "relative_intensity": 14, "raman_active": true, "kinetic_energy": "S 57%, In 26%"}, {"frequency_cm-1": 105, "symmetry": "A″ (∥ b)", "relative_intensity": 0, "raman_active": true, "kinetic_energy": "In 48%, S 40%"}, {"frequency_cm-1": 114, "symmetry": "A″ (∥ b)", "relative_intensity": 4, "raman_active": true, "kinetic_energy": "S 40%, In 33%, Ag 26%"}, {"frequency_cm-1": 119, "symmetry": "A′ (⊥ b)", "relative_intensity": 13, "raman_active": true, "kinetic_energy": "S 47%, In 25%, Ag 23%", "motion": "stretches Ag–S"}, {"frequency_cm-1": 124, "symmetry": "A′ (⊥ b)", "relative_intensity": 3, "raman_active": true, "kinetic_energy": "S 50%, In 22%"}, {"frequency_cm-1": 132, "symmetry": "A″ (∥ b)", "relative_intensity": 9, "raman_active": true, "kinetic_energy": "S 54%, In 21%, Si 16%"}, {"frequency_cm-1": 135, "symmetry": "A′ (⊥ b)", "relative_intensity": 8, "raman_active": true, "kinetic_energy": "S 52%, In 26%", "motion": "stretches Ag–S"}, {"frequency_cm-1": 154, "symmetry": "A″ (∥ b)", "relative_intensity": 0, "raman_active": true, "kinetic_energy": "S 77%", "motion": "stretches Ag–S"}, {"frequency_cm-1": 160, "symmetry": "A′ (⊥ b)", "relative_intensity": 6, "raman_active": true, "kinetic_energy": "S 71%, In 19%"}, {"frequency_cm-1": 169, "symmetry": "A″ (∥ b)", "relative_intensity": 4, "raman_active": true, "kinetic_energy": "S 70%, Si 19%"}, {"frequency_cm-1": 178, "symmetry": "A″ (∥ b)", "relative_intensity": 0, "raman_active": true, "kinetic_energy": "S 84%", "motion": "stretches Ag–S"}, {"frequency_cm-1": 181, "symmetry": "A′ (⊥ b)", "relative_intensity": 2, "raman_active": true, "kinetic_energy": "S 80%", "motion": "stretches Ag–S"}, {"frequency_cm-1": 199, "symmetry": "A′ (⊥ b)", "relative_intensity": 12, "raman_active": true, "kinetic_energy": "S 91%", "motion": "stretches Ag–S"}, {"frequency_cm-1": 204, "symmetry": "A″ (∥ b)", "relative_intensity": 4, "raman_active": true, "kinetic_energy": "S 89%", "motion": "stretches Ag–S"}, {"frequency_cm-1": 208, "symmetry": "A′ (⊥ b)", "relative_intensity": 4, "raman_active": true, "kinetic_energy": "S 76%, Si 16%", "motion": "bends SiS₄ groups"}, {"frequency_cm-1": 212, "symmetry": "A″ (∥ b)", "relative_intensity": 0, "raman_active": true, "kinetic_energy": "S 70%, Si 18%"}, {"frequency_cm-1": 224, "symmetry": "A′ (⊥ b)", "relative_intensity": 34, "raman_active": true, "kinetic_energy": "S 88%", "motion": "stretches Ag–S"}, {"frequency_cm-1": 225, "symmetry": "A″ (∥ b)", "relative_intensity": 1, "raman_active": true, "kinetic_energy": "S 89%", "motion": "stretches Ag–S"}, {"frequency_cm-1": 243, "symmetry": "A″ (∥ b)", "relative_intensity": 2, "raman_active": true, "kinetic_energy": "S 76%, Si 16%", "motion": "bends SiS₄ groups"}, {"frequency_cm-1": 244, "symmetry": "A′ (⊥ b)", "relative_intensity": 4, "raman_active": true, "kinetic_energy": "S 75%", "motion": "bends SiS₄ groups"}, {"frequency_cm-1": 266, "symmetry": "A′ (⊥ b)", "relative_intensity": 21, "raman_active": true, "kinetic_energy": "S 89%", "motion": "stretches In–S"}, {"frequency_cm-1": 268, "symmetry": "A″ (∥ b)", "relative_intensity": 21, "raman_active": true, "kinetic_energy": "S 87%", "motion": "stretches In–S"}, {"frequency_cm-1": 282, "symmetry": "A′ (⊥ b)", "relative_intensity": 15, "raman_active": true, "kinetic_energy": "S 87%", "motion": "stretches In–S"}, {"frequency_cm-1": 283, "symmetry": "A″ (∥ b)", "relative_intensity": 9, "raman_active": true, "kinetic_energy": "S 91%", "motion": "stretches In–S"}, {"frequency_cm-1": 287, "symmetry": "A′ (⊥ b)", "relative_intensity": 55, "raman_active": true, "kinetic_energy": "S 84%, In 15%", "motion": "stretches In–S"}, {"frequency_cm-1": 293, "symmetry": "A″ (∥ b)", "relative_intensity": 0, "raman_active": true, "kinetic_energy": "S 85%", "motion": "stretches In–S"}, {"frequency_cm-1": 293, "symmetry": "A′ (⊥ b)", "relative_intensity": 16, "raman_active": true, "kinetic_energy": "S 94%", "motion": "stretches In–S"}, {"frequency_cm-1": 297, "symmetry": "A″ (∥ b)", "relative_intensity": 4, "raman_active": true, "kinetic_energy": "S 93%", "motion": "stretches In–S"}, {"frequency_cm-1": 301, "symmetry": "A′ (⊥ b)", "relative_intensity": 4, "raman_active": true, "kinetic_energy": "S 92%", "motion": "stretches In–S"}, {"frequency_cm-1": 302, "symmetry": "A″ (∥ b)", "relative_intensity": 10, "raman_active": true, "kinetic_energy": "S 87%", "motion": "stretches In–S"}, {"frequency_cm-1": 309, "symmetry": "A′ (⊥ b)", "relative_intensity": 9, "raman_active": true, "kinetic_energy": "S 86%", "motion": "stretches In–S"}, {"frequency_cm-1": 314, "symmetry": "A″ (∥ b)", "relative_intensity": 7, "raman_active": true, "kinetic_energy": "S 84%, In 15%", "motion": "stretches In–S"}, {"frequency_cm-1": 318, "symmetry": "A″ (∥ b)", "relative_intensity": 0, "raman_active": true, "kinetic_energy": "S 86%", "motion": "stretches In–S"}, {"frequency_cm-1": 320, "symmetry": "A′ (⊥ b)", "relative_intensity": 9, "raman_active": true, "kinetic_energy": "S 86%", "motion": "bends SiS₄ groups"}, {"frequency_cm-1": 325, "symmetry": "A′ (⊥ b)", "relative_intensity": 15, "raman_active": true, "kinetic_energy": "S 87%", "motion": "bends SiS₄ groups"}, {"frequency_cm-1": 326, "symmetry": "A″ (∥ b)", "relative_intensity": 4, "raman_active": true, "kinetic_energy": "S 86%", "motion": "bends SiS₄ groups"}, {"frequency_cm-1": 403, "symmetry": "A″ (∥ b)", "relative_intensity": 3, "raman_active": true, "kinetic_energy": "S 99%", "motion": "stretches Si–S symmetrically"}, {"frequency_cm-1": 413, "symmetry": "A′ (⊥ b)", "relative_intensity": 0, "raman_active": true, "kinetic_energy": "S 100%", "motion": "stretches Si–S symmetrically"}, {"frequency_cm-1": 508, "symmetry": "A′ (⊥ b)", "relative_intensity": 53, "raman_active": true, "kinetic_energy": "Si 64%, S 36%", "motion": "stretches Si–S antisymmetrically"}, {"frequency_cm-1": 509, "symmetry": "A″ (∥ b)", "relative_intensity": 59, "raman_active": true, "kinetic_energy": "Si 64%, S 35%", "motion": "stretches Si–S antisymmetrically"}, {"frequency_cm-1": 524, "symmetry": "A′ (⊥ b)", "relative_intensity": 100, "raman_active": true, "kinetic_energy": "Si 64%, S 36%", "motion": "stretches Si–S antisymmetrically"}, {"frequency_cm-1": 547, "symmetry": "A″ (∥ b)", "relative_intensity": 11, "raman_active": true, "kinetic_energy": "Si 60%, S 40%", "motion": "stretches Si–S antisymmetrically"}, {"frequency_cm-1": 551, "symmetry": "A″ (∥ b)", "relative_intensity": 21, "raman_active": true, "kinetic_energy": "Si 64%, S 36%", "motion": "stretches Si–S antisymmetrically"}, {"frequency_cm-1": 554, "symmetry": "A′ (⊥ b)", "relative_intensity": 42, "raman_active": true, "kinetic_energy": "Si 65%, S 35%", "motion": "stretches Si–S antisymmetrically"}]}, "structure": {"cell": {"a": 12.247, "b": 7.209, "c": 12.225, "beta": 109.39}, "sites": [["Ag", "4a", 0, 0.0871, 0], ["Ag", "4a", 0.1998, 0.2908, 0.6515], ["In", "4a", 0.019, 0.4055, 0.3023], ["In", "4a", 0.3388, 0.0616, 0.0001], ["Si", "4a", 0.2722, 0.2327, 0.2445], ["S", "4a", 0.0087, 0.2633, 0.4838], ["S", "4a", 0.2021, 0.2564, 0.0613], ["S", "4a", 0.2011, 0.003, 0.7994], ["S", "4a", 0.2231, 0.474, 0.3183], ["S", "4a", 0.393, 0.2293, 0.6156], ["S", "4a", 0.4551, 0.2401, 0.2957]], "relaxed_in": "r²SCAN", "starting_structure": "a calculated one from the Materials Project"}, "ground_state": {"method": "r²SCAN", "program": "dft", "energy_above_hull_meV_per_atom": 0, "magnetic_order": "none"}, "notes_on_the_results": {"notes": ["The Born charges, as means over directions and each element's atoms, are 1.14 for Ag, 2.86 for In, 2.74 for Si and −1.79 for S. A line's dipole needn't follow from the mean Born charges, since their principal values run from 2.19 to 3.42 for In, from 2.08 to 3.23 for Si and from −2.75 to −1.00 for S."]}, "run_times": {"this_property": ["r²SCAN DFPT Γ-point phonons, permittivity and Born charges with their ground state (22 atoms, 63 k-points, further k-points of its own for the field's response): 4.5 min on 16 vCPUs (AMD EPYC)."]}}